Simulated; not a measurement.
{"material": "amorphous SiO₂/largely crystalline HfO₂ with an oxide layer of 75% Sn and 25% Na", "family": "dipole layers between amorphous silica and largely crystalline hafnia", "design": {"dopant": "Na", "codopant": "Sn", "share": 75}, "added_cations_1e14_per_cm2": {"Na": 1.81, "Sn": 5.44}, "method": "Learned potentials made this structure. NEP89 quenched the two films, and PET-MAD relaxed them, and then, with every mass set to 25 u, melted the middle of the stack at 5000 K, held it at 3200 K for 4.5 ps, cooled it to 1400 K in 9 ps and then to 100 K, and relaxed it. r²SCAN at 500 eV (PAW, Γ point, dipole correction) then relaxed it for up to 12 steps, towards 0.12 eV/Å. Atoms tagged 0 stayed where the potentials put them, and those tagged 2 moved as one body. The undoped stacks' and crystalline oxides' values were calculated beforehand in the DFT code, with the same PAW files. A threshold shift is the vacuum step of a blank, which is the same stack with a layer of HfO₂, less this stack's.", "check_against_measurements": "This method missed its check: for six elements, differences between mean shifts were 0.32 V off, where 0.25 was allowed and predicting no change gives 0.44. That supports a large change's direction, and not its size. The other quantities are unchecked. No measured shift was compared for Na. No measured shift was compared for Sn.", "limits": "There is no silicon channel, gate metal or fixed charge, and the layer was put at the interface by hand. The potentials have no explicit long-range electrostatics. PET-MAD's energies favour large dipoles more than r²SCAN's do, so it probably exaggerates differences between layers. The slab's free faces can set its gap. The melt's height is fixed by an assumed volume for each oxide, which the added thickness mostly repeats.", "note": "This is one small glass. Its step scatters from glass to glass by 0.6 to 1.2 V, depending on the layer, so only the mean of many is a prediction. A state's shares are as the DFT code divides it among the atoms, and another division would give other shares.", "zero_of_the_shifts": "The blank only adds HfO₂ to HfO₂, which should shift nothing, yet its vacuum step lies 0.26 ± 0.05 V from that of the stack with no layer, for an unknown cause. So the zero of these shifts is unsure by about that much, and those from the blank were mostly more negative than the measured ones.", "threshold_shift_of_all_cells_V": {"mean": -0.454, "standard_error": 0.077, "cells": 123, "mean_from_the_stack_with_no_layer": -0.196}, "r2SCAN": {"vacuum_step_hafnia_less_silica_eV": -0.848, "slab_gap_eV": 2.558, "highest_filled_state_shares": {"O": 0.94, "Si": 0.0, "Hf": 0.05, "Sn": 0.0, "Na": 0.01}, "lowest_empty_state_shares": {"O": 0.57, "Si": 0.01, "Hf": 0.04, "Sn": 0.37, "Na": 0.02}, "threshold_shift_V": -0.829, "largest_force_left_eV_per_angstrom": 0.091, "dopants": {"Na": {"effective_coordination_number": 4.65, "oxygen_bond_angstrom": 2.436, "share_of_its_oxygens_on_Si": 0.0, "share_of_its_oxygens_on_Hf": 0.78}, "Sn": {"effective_coordination_number": 4.99, "oxygen_bond_angstrom": 2.04, "share_of_its_oxygens_on_Si": 0.19, "share_of_its_oxygens_on_Hf": 0.62}}, "Si_O_Si_bridges": 46, "oxygens_on_one_Si": 4, "O_O_bonds": 0}, "structure_from_the_learned_potentials": {"cell_angstrom": [10.5, 10.5, 29.0], "elements": "O O O O Si O O Si Si Si O O Si O O O O Si Si O O O O O Si Si O Si O O O O O Si Si Si O Si Si Si Si O O O O O O Si O O O O O O O O O O Si Si Si O O Si O O Si O O O Si O O O Hf O O Hf O O O Hf O O Hf O Hf Hf O O O O Hf Hf Hf O O O Hf Hf O O O O O O O Hf Hf Hf Hf O O Hf Hf O O O O Hf O O Hf Hf O Hf O Hf O O O Hf O O O O O O Hf O O O O O O O Sn O O O O Sn Sn Na O Sn O O Sn O O Sn O O Na", "tags": "010010111110011101101110100110101000000001110010011010100001000001101110212112121222212221121112211222222211111112221111121121121212121222221211111111111111111111111", "positions_angstrom": [[6.782, 2.084, 7.484], [9.237, 8.461, 10.517], [2.41, 1.189, 8.281], [6.141, 0.869, 5.244], [1.268, 6.746, 11.969], [6.708, 7.78, 6.512], [5.383, 7.242, 12.388], [9.173, 1.171, 11.893], [0.042, 5.142, 9.761], [6.961, 6.916, 12.137], [2.357, 3.085, 12.008], [4.824, 8.987, 5.365], [7.979, 6.825, 6.93], [4.97, 2.433, 11.903], [4.52, 6.129, 10.026], [1.088, 6.182, 10.457], [10.348, 5.186, 8.166], [2.517, 0.391, 9.7], [8.496, 7.196, 9.819], [9.706, 1.882, 7.886], [1.395, 1.152, 10.561], [8.07, 7.929, 12.795], [9.12, 5.756, 10.25], [5.014, 4.557, 7.681], [5.235, 0.94, 11.236], [10.426, 5.354, 6.55], [1.465, 5.712, 6.098], [1.023, 2.549, 11.279], [2.142, 9.359, 9.323], [2.702, 5.34, 8.376], [0.397, 3.65, 10.266], [10.083, 3.88, 5.994], [10.421, 2.117, 12.379], [9.359, 0.531, 8.721], [7.016, 2.098, 5.871], [4.957, 0.007, 5.972], [5.346, 5.989, 5.422], [6.513, 0.741, 8.341], [1.21, 9.049, 8.004], [5.143, 7.518, 6.032], [9.977, 2.309, 6.34], [7.047, 7.078, 10.519], [9.354, 10.199, 12.576], [0.84, 5.557, 12.995], [9.336, 6.486, 6.055], [7.905, 10.429, 8.359], [3.849, 0.361, 10.614], [2.366, 6.455, 7.249], [0.948, 1.643, 6.005], [5.796, 0.248, 12.596], [6.162, 1.044, 9.9], [7.331, 5.355, 7.12], [0.351, 8.021, 12.424], [8.602, 1.874, 5.531], [3.905, 3.604, 9.928], [1.222, 7.476, 7.794], [6.362, 3.542, 5.471], [3.753, 7.246, 6.895], [2.174, 0.802, 6.685], [4.212, 6.414, 11.619], [5.979, 4.816, 6.401], [10.334, 9.829, 8.28], [5.356, 10.391, 7.57], [4.13, 4.898, 8.997], [1.809, 9.721, 6.657], [2.837, 7.178, 11.998], [3.835, 3.523, 11.56], [3.577, 0.885, 5.864], [9.243, 0.978, 10.282], [4.167, 4.922, 12.272], [9.387, 8.658, 12.122], [8.545, 7.534, 8.25], [7.757, 5.546, 21.929], [9.459, 1.892, 19.854], [2.505, 6.666, 22.226], [7.58, 3.966, 17.929], [0.799, 7.608, 17.904], [9.507, 1.414, 22.227], [9.709, 7.704, 15.065], [7.755, 8.073, 21.737], [7.679, 6.873, 17.984], [4.255, 4.082, 23.326], [4.247, 2.825, 21.743], [6.006, 8.038, 23.689], [2.505, 1.417, 22.227], [4.033, 9.428, 17.729], [6.007, 6.664, 22.221], [4.255, 9.331, 23.324], [2.508, 5.232, 23.756], [2.675, 9.447, 19.885], [4.674, 4.083, 17.575], [0.752, 8.072, 21.74], [7.853, 7.999, 19.691], [2.665, 0.305, 18.424], [4.256, 3.005, 19.552], [6.009, 5.23, 23.75], [0.754, 2.823, 21.745], [6.22, 9.232, 19.148], [5.881, 10.345, 17.495], [6.007, 1.414, 22.226], [9.506, 2.787, 23.698], [2.503, 8.039, 23.695], [6.006, 10.478, 23.753], [2.507, 10.48, 23.754], [4.255, 0.3, 21.934], [7.755, 2.822, 21.742], [5.937, 4.173, 19.829], [9.205, 3.689, 16.759], [7.464, 2.698, 19.585], [0.999, 3.07, 19.546], [6.031, 5.561, 18.317], [2.614, 4.167, 19.655], [1.619, 10.417, 16.062], [0.756, 9.328, 23.325], [7.756, 9.327, 23.323], [9.507, 10.477, 23.754], [0.742, 10.246, 18.571], [2.472, 7.025, 20.095], [6.038, 6.821, 20.083], [9.332, 0.349, 18.277], [9.589, 6.992, 20.155], [7.756, 0.298, 21.936], [4.22, 8.091, 19.522], [4.575, 2.698, 16.136], [9.505, 8.036, 23.692], [0.774, 8.401, 19.704], [10.374, 4.136, 18.338], [7.758, 4.08, 23.322], [5.881, 1.652, 20.148], [9.505, 5.23, 23.752], [9.163, 9.318, 16.921], [0.756, 4.079, 23.329], [4.415, 1.51, 17.904], [6.005, 2.79, 23.694], [9.835, 1.728, 16.681], [0.756, 0.296, 21.934], [0.758, 5.544, 21.936], [2.505, 2.789, 23.699], [9.508, 6.663, 22.223], [4.247, 8.074, 21.74], [6.426, 6.231, 15.723], [4.255, 5.548, 21.935], [1.77, 2.171, 17.845], [2.629, 1.601, 20.082], [1.761, 7.142, 15.454], [4.444, 6.74, 18.045], [6.564, 1.703, 13.879], [7.294, 5.448, 12.738], [5.523, 3.474, 14.463], [6.488, 8.999, 16.173], [5.786, 1.107, 15.649], [0.596, 8.681, 16.263], [1.2, 1.969, 15.946], [4.375, 7.663, 15.908], [7.861, 1.924, 12.417], [0.347, 5.854, 14.864], [9.182, 9.492, 19.737], [0.53, 3.92, 15.596], [7.952, 7.671, 16.149], [7.962, 3.013, 15.024], [2.937, 2.374, 15.181], [7.119, 4.775, 14.564], [8.938, 5.408, 15.573], [7.449, 1.141, 18.141], [2.224, 5.815, 18.123]]}, "structure_after_r2SCAN": {"cell_angstrom": [10.5, 10.5, 29.0], "elements": "O O O O Si O O Si Si Si O O Si O O O O Si Si O O O O O Si Si O Si O O O O O Si Si Si O Si Si Si Si O O O O O O Si O O O O O O O O O O Si Si Si O O Si O O Si O O O Si O O O Hf O O Hf O O O Hf O O Hf O Hf Hf O O O O Hf Hf Hf O O O Hf Hf O O O O O O O Hf Hf Hf Hf O O Hf Hf O O O O Hf O O Hf Hf O Hf O Hf O O O Hf O O O O O O Hf O O O O O O O Sn O O O O Sn Sn Na O Sn O O Sn O O Sn O O Na", "tags": "010010111110011101101110100110101000000001110010011010100001000001101110212112121222212221121112211222222211111112221111121121121212121222221211111111111111111111111", "positions_angstrom": [[6.782, 2.084, 7.484], [9.245, 8.453, 10.524], [2.41, 1.189, 8.281], [6.141, 0.869, 5.244], [1.274, 6.696, 11.928], [6.708, 7.78, 6.512], [5.402, 7.189, 12.409], [9.212, 1.122, 11.866], [0.036, 5.145, 9.759], [6.975, 6.875, 12.114], [2.359, 3.103, 12.021], [4.824, 8.987, 5.365], [7.979, 6.825, 6.93], [4.929, 2.338, 11.864], [4.536, 6.115, 10.028], [1.087, 6.213, 10.388], [10.348, 5.186, 8.166], [2.515, 0.377, 9.693], [8.5, 7.199, 9.817], [9.706, 1.882, 7.886], [1.444, 1.174, 10.576], [8.079, 7.887, 12.794], [9.111, 5.753, 10.247], [5.014, 4.557, 7.681], [5.223, 0.872, 11.186], [10.426, 5.354, 6.55], [1.465, 5.712, 6.098], [1.032, 2.561, 11.289], [2.124, 9.351, 9.325], [2.702, 5.34, 8.376], [0.394, 3.656, 10.277], [10.083, 3.88, 5.994], [10.431, 2.088, 12.383], [9.359, 0.531, 8.721], [7.016, 2.098, 5.871], [4.957, 0.007, 5.972], [5.346, 5.989, 5.422], [6.513, 0.741, 8.341], [1.21, 9.049, 8.004], [5.143, 7.518, 6.032], [9.977, 2.309, 6.34], [7.044, 7.101, 10.504], [9.374, 10.163, 12.588], [0.808, 5.429, 12.827], [9.336, 6.486, 6.055], [7.905, 10.429, 8.359], [3.861, 0.272, 10.56], [2.366, 6.455, 7.249], [0.948, 1.643, 6.005], [5.807, 0.112, 12.492], [6.154, 1.061, 9.875], [7.331, 5.355, 7.12], [0.374, 7.972, 12.404], [8.602, 1.874, 5.531], [3.895, 3.598, 9.918], [1.222, 7.476, 7.794], [6.362, 3.542, 5.471], [3.753, 7.246, 6.895], [2.174, 0.802, 6.685], [4.235, 6.364, 11.628], [5.979, 4.816, 6.401], [10.334, 9.829, 8.28], [5.356, 10.391, 7.57], [4.13, 4.898, 8.997], [1.809, 9.721, 6.657], [2.848, 7.097, 11.999], [3.848, 3.479, 11.548], [3.577, 0.885, 5.864], [9.327, 0.941, 10.271], [4.232, 4.865, 12.264], [9.41, 8.614, 12.131], [8.545, 7.534, 8.25], [7.902, 5.168, 21.629], [9.634, 1.45, 19.605], [2.65, 6.287, 21.925], [7.618, 3.569, 17.591], [0.744, 7.003, 17.557], [9.652, 1.035, 21.927], [9.782, 7.339, 14.895], [7.9, 7.694, 21.437], [7.824, 6.53, 17.732], [4.4, 3.703, 23.025], [4.392, 2.446, 21.442], [6.151, 7.659, 23.388], [2.65, 1.038, 21.927], [4.166, 9.133, 17.508], [6.152, 6.285, 21.92], [4.4, 8.952, 23.023], [2.653, 4.853, 23.455], [2.751, 9.058, 19.654], [4.726, 3.807, 17.334], [0.897, 7.693, 21.439], [8.028, 7.687, 19.405], [2.784, -0.064, 18.256], [4.393, 2.693, 19.303], [6.154, 4.851, 23.449], [0.899, 2.444, 21.444], [6.367, 8.891, 18.889], [6.02, 10.043, 17.264], [6.152, 1.036, 21.925], [9.651, 2.408, 23.397], [2.648, 7.66, 23.395], [6.151, 10.1, 23.452], [2.652, 10.102, 23.453], [4.4, -0.079, 21.633], [7.9, 2.443, 21.441], [6.086, 3.822, 19.546], [9.291, 3.313, 16.48], [7.61, 2.337, 19.292], [1.075, 2.708, 19.279], [6.171, 5.236, 18.027], [2.708, 3.777, 19.274], [1.474, 10.039, 15.328], [0.9, 8.949, 23.024], [7.901, 8.948, 23.022], [9.652, 10.098, 23.454], [0.972, 9.554, 17.925], [2.617, 6.612, 19.752], [6.183, 6.474, 19.785], [9.56, 0.001, 18.006], [9.715, 6.586, 19.86], [7.902, -0.081, 21.635], [4.384, 7.75, 19.238], [4.625, 2.409, 15.943], [9.65, 7.657, 23.391], [0.919, 7.83, 19.35], [10.33, 3.701, 18.152], [7.902, 3.702, 23.022], [6.034, 1.292, 19.829], [9.65, 4.851, 23.451], [9.171, 8.967, 16.72], [0.902, 3.7, 23.028], [4.465, 1.219, 17.679], [6.15, 2.411, 23.393], [9.846, 1.348, 16.308], [0.902, -0.083, 21.634], [0.903, 5.166, 21.635], [2.65, 2.41, 23.399], [9.653, 6.285, 21.922], [4.392, 7.696, 21.439], [6.525, 5.912, 15.571], [4.4, 5.17, 21.634], [1.616, 1.6, 17.611], [2.748, 1.255, 19.817], [1.888, 6.844, 15.206], [4.605, 6.455, 17.74], [6.646, 1.474, 13.759], [7.322, 5.378, 12.62], [5.593, 3.234, 14.309], [6.538, 8.698, 15.92], [5.894, 0.844, 15.504], [0.681, 8.348, 16.059], [1.223, 1.52, 15.607], [4.455, 7.41, 15.58], [7.839, 1.838, 12.241], [0.446, 5.54, 14.742], [9.449, 9.119, 19.451], [0.67, 3.592, 15.42], [8.024, 7.395, 15.929], [8.035, 2.707, 14.767], [3.0, 2.017, 15.02], [7.208, 4.505, 14.36], [9.028, 5.014, 15.316], [7.664, 0.737, 17.898], [2.499, 5.427, 17.711]]}, "run_times": ["melt and quench of 2 cells with the learned potential PET-MAD, 64 runs (165 atoms): 2,116 to 9,102 s each on 4 vCPUs (AMD EPYC, Intel Xeon).", "r²SCAN relaxation, 128 runs (165 atoms): 138 to 1,027 s each on 16 vCPUs (AMD EPYC, Intel Xeon).", "HSE06 single point, 4 runs (165 atoms): 750 to 912 s each on 16 vCPUs (Intel Xeon)."]}